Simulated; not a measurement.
{"formula": "InGaO3", "space_group": "P6_3/mmc", "property": "relaxed structure and ground state", "method": {"name": "vdW-DF-cx", "program": "VASP 6.6.1", "in_general": "The crystal is relaxed with density functional theory in VASP, a plane-wave PAW code, using vdW-DF-cx, a nonlocal van der Waals functional, with spin. DFT starts from a learned potential's guess (PET-MAD or PET-OMat) where that lies near the starting structure, and from the starting structure too where the guess goes far. A few collinear magnetic orders are tried wherever a moment survives, and the relaxation keeps the starting symmetry unless such an order lowers it. All this is at 0 K, for perfectly ordered crystals, without zero-point energy, spin–orbit coupling or a Hubbard U. VASP gives the energies, forces and stresses, and our own optimiser moves the atoms and the cell, with the stress corrected for the finite cutoff."}, "structure": {"cell": {"a": 3.333, "c": 12.096}, "sites": [["In", "2a", 0, 0, 0], ["Ga", "2c", "1/3", "2/3", 0.25], ["O", "2b", 0, 0, 0.25], ["O", "4f", "1/3", "2/3", 0.0872]], "relaxed_in": "vdW-DF-cx", "starting_structure": "a measured one from the Crystallography Open Database", "before_relaxation": {"space_group": "P6_3/mmc", "cell": {"a": 3.31, "c": 12.039}, "sites": [["In", "2a", 0, 0, 0], ["Ga", "2c", "1/3", "2/3", 0.25], ["O", "2b", 0, 0, 0.25], ["O", "4f", "1/3", "2/3", 0.0861]]}}, "values": {"volume_Å3_per_atom": 11.64, "density_g_per_cm3": 6.64, "formation_energy_eV_per_atom": -1.819, "band_gap_eV": 1.52, "least_direct_gap_eV": 1.76, "magnetic_order": "none"}, "measured": ["Measured at an unlisted temperature: a = 3.310 Å and c = 12.039 Å (Shannon and Prewitt, Journal of Inorganic and Nuclear Chemistry 30, 1389, 1968; COD 4031807). The relaxed volume is 1.9% larger. In the measured cell, the relaxed fractional coordinates put every atom within 0.02 Å of its measured place."], "notes_on_the_results": {"notes": ["Relaxed InGaO₃: space group P6_3/mmc, 10 atoms in the primitive cell, 11.64 Å³ per atom, 6.64 g/cm³", "Neighbours: In has 6 O at 2.19 Å [InO₆ octahedron, angles 81 to 99°]. Ga has 5 O (3 at 1.92 and 2 at 1.97 Å) [GaO₅ trigonal bipyramid]. O1 has 3 Ga at 1.92 Å. O2 has 1 Ga at 1.97 Å and 3 In at 2.19 Å. The shortest In–In distance is 3.33 Å, Ga–Ga 3.33 Å and In–Ga 3.58 Å.", "Formation energy: −1.819 eV per atom, from tetragonal In (space group I4/mmm), α-Ga (space group Cmce) and O₂ molecules.", "Magnetism: no moments survive from a start with parallel spins.", "Band gap (vdW-DF-cx): 1.52 eV, indirect, from a point near k = (0.25, 0, 0) to Γ. The least direct gap is 1.76 eV, at Γ. Here k is in the reciprocal axes of the conventional cell."]}, "run_times": {"this_calculation": ["VASP, vdW-DF-cx single point, 2 runs (10 atoms): 50 s (243 k-points) and 52 s (72 k-points, spin-polarised, light settings) on 16 vCPUs.", "The learned potential PET-OMat, finite-difference Hessian to precondition DFT's relaxation (10 atoms): 8 s on 4 vCPUs (Intel Xeon).", "VASP, vdW-DF-cx relaxation (10 atoms, 72 k-points, 3 steps): 71 s on 16 vCPUs (AMD EPYC).", "VASP, vdW-DF-cx single point with band energies (10 atoms, 98 k-points, bands at 89 k-points): 91 s on 16 vCPUs (AMD EPYC).", "Together these used 71 vCPU-minutes."]}}